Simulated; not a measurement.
{"formula": "Ca3Ga3SbSi2O14", "space_group": "P321", "property": "surface energy and band edges", "of": {"face": "(1 1 -2 1)", "terminations": ["O, with O at 0.29 Å and SiO2 at 0.73 Å beneath it as cut", "O, with O at 0.15 Å and GaSb at 0.58 Å beneath it as cut"]}, "method": {"name": "r²SCAN on a slab", "program": "dft"}, "notes": ["The cut parts a slightly buckled plane of atoms, and a face that ends in the whole plane can have very different values.", "The cut breaks 8.9 Ca–O (2.37 to 2.88 Å), 3.3 Ga–O (1.83 to 1.86 Å), 1.1 Sb–O (1.98 Å) and 1.1 Si–O (1.65 Å) bonds per nm², for the two new faces together.", "The slab's two sides differ, so its energy and stress are their means, and any pair of numbers is in the order of the terminations.", "The slab is bare and stoichiometric. A learned potential (PET-OMat) chose its cut.", "The values leave out spin–orbit coupling.", "The remaining notes are on the crystal's structure and ground state.", "The gap in r²SCAN is typically 20 to 30% too narrow, by our tests."], "caution": "Some of these results are doubtful; see the notes after them.", "structure": {"cell": {"a": 8.099, "c": 4.994}, "sites": [["Ca", "3e", 0.4265, 0, 0], ["Ga", "3f", 0.7467, 0, 0.5], ["Sb", "1a", 0, 0, 0], ["Si", "2d", "1/3", "2/3", 0.4512], ["O", "2d", "1/3", "2/3", 0.7712], ["O", "6g", 0.0857, 0.2256, 0.7661], ["O", "6g", 0.156, 0.68, 0.3128]], "relaxed_in": "r²SCAN", "starting_structure": "a calculated one from the Materials Cloud three-dimensional crystals database, as copied in the data set Massive Atomic Diversity", "slab": {"atoms": 138, "thickness_A": 18.9, "surface_cell": {"a": 9.51, "b": 9.51, "gamma": 95.0}}}, "values": {"mean_surface_energy_J_per_m2": null, "ionisation_energy_eV": null, "electron_affinity_eV": null}, "ground_state": {"method": "r²SCAN", "program": "dft", "energy_above_hull_meV_per_atom": 0, "magnetic_order": "none"}, "notes_on_the_results": {"notes": ["As cut, the slab has an electric field inside, from a polar cut or from charge that passes between its sides, and it wasn't relaxed. Another termination of this face needn't have one. Such a field tilts a slab's levels, and makes its energy depend on its thickness. So its figures are unreliable, and none is given as a value."], "on_the_method": {"known_error": "None applies, since it gives no value."}}, "run_times": {"this_property": ["The learned potential PET-OMat, first guess at the structure, which DFT may not use (23 atoms): 9 s on 4 vCPUs (Intel Xeon).", "The learned potential PET-OMat, screening and relaxations of candidate slabs, 5 runs (at most 128 atoms): from 94 s (1 face) to 7.8 min (12 faces) on 16 vCPUs, summing to 16 min.", "r²SCAN relaxation in a fixed cell, 6 runs (cell with vacuum): from 38 s (46 atoms, 8 k-points, 7 steps) to 7.0 min (115 atoms, 24 k-points, 7 steps) on 16 vCPUs, summing to 14 min.", "r²SCAN single point, 22 runs: from 31 s (46 atoms, 15 k-points, cell with vacuum) to 8.5 min (138 atoms, 36 k-points, cell with vacuum) on 16 vCPUs (AMD EPYC), summing to 76 min.", "r²SCAN single point, 7 runs: from 21 s (23 atoms, 60 k-points) to 76 s (23 atoms, 108 k-points) on 4 vCPUs (AMD EPYC), summing to 5.1 min.", "r²SCAN single point with band energies, 2 runs (bands at 22 k-points, cell with vacuum): 1.7 min (69 atoms, 15 k-points) and 12 min (115 atoms, 44 k-points) on 16 vCPUs (AMD EPYC).", "r²SCAN single point with band energies, 2 runs (23 atoms, 36 k-points, bands at 1 k-point): 17 to 19 s each on 4 vCPUs (AMD EPYC).", "HSE06 single point with band energies (23 atoms, 36 k-points, bands at 2 k-points): 45 s on 16 vCPUs (AMD EPYC).", "HSE06 single point (46 atoms, 6 k-points, cell with vacuum): 10 min on 16 vCPUs (AMD EPYC).", "HSE06 single point (69 atoms, 10 k-points, cell with vacuum): 5.9 min on 16 vCPUs (AMD EPYC).", "Together these used 37 vCPU-hours.", "These runs were for 7 cuts of its faces together."]}}